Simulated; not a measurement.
{"title": "HF turning OH into H₂O, with H₂O as the proton's relay, on amorphous InGaZnO₄ with 6.9 OH per nm², with its F going to Ga", "sort": "an anion's removal by an acid", "process": "chemical etching, by neutral molecules or atoms in a vacuum, with no ions, light or solvent", "equation": "*Ga + *OH + HF(g) + H₂O(g) → *Ga–F + H₂O(g) + H₂O(g)", "notation": "A star marks an atom that is bound to the rest of the solid, a dot a dangling bond, and (g) one molecule or atom in the gas.", "surface": "amorphous InGaZnO₄ with 6.9 OH per nm².", "molecules": ["HF, hydrogen fluoride", "H₂O, water"], "series": [{"series": "A molecule parts over two of the surface's atoms (the proton's relay: H₂O; the surface: amorphous InGaZnO₄ with 6.9 OH per nm²; the atoms to which its halves are drawn: Ga and OH)", "what_changes": "the etchant", "here": "HF"}, {"series": "A molecule parts over two of the surface's atoms (the etchant: HF; the surface: amorphous InGaZnO₄ with 6.9 OH per nm²; the atoms to which its halves are drawn: Ga and OH)", "what_changes": "the proton's relay", "here": "H₂O"}, {"series": "A molecule parts over two of the surface's atoms (the etchant: HF; the proton's relay: H₂O; the atoms to which its halves are drawn: a cation and OH)", "what_changes": "the surface and its site", "here": "amorphous InGaZnO₄ with 6.9 OH per nm²; Ga and OH"}], "method": {"slab": "The slab was cut from a glass that the learned potential PET-MAD-S 1.6 quenched from the melt, and that r²SCAN+rVV10 relaxed to zero stress. Its lower part is held, and carries three split water molecules. That potential placed the water, and annealed the slab, and r²SCAN+rVV10 then chose among several forms. For this record DFT relaxed all but the 49 held atoms of the slab's 105 (Ga₁₂In₁₂Zn₁₂H₁₄O₅₅), in a periodic cell of 10.83 by 10.76 Å at 88° (1.16 nm²) that is 27.5 Å high.", "dft": "Plane-wave PAW DFT, with a cutoff of 570 eV (around which the plane waves fade out), the Γ point alone, Gaussian smearing of 0.01 eV and a dipole correction. Each gas is one molecule in a box, at the same cutoff. Structures were converged on r²SCAN+rVV10's own forces, to 0.03 eV/Å unless a doubt says otherwise, by our optimiser, in which a learned potential only chooses the next point. Each energy is then a single point with a search for lower electronic states, magnetic ones included. The values in HSE06-D3(BJ), rev-vdW-DF2, RPBE and ωB97M-V are such single points on r²SCAN+rVV10's structures, and not those methods' own minima or saddles. RPBE has no dispersion term, so can put a state that dispersion binds, as it does a large adsorbed molecule, far too high.", "search": "Paths were searched with the potential PET-MAD (PET-MAD-S 1.6, learned from r²SCAN without spin), with D3(BJ) added. From 11 choices of reacting atoms it relaxed 179 poses with the bonds half made, tried to climb from 27 of them to saddles, and drove the bonds from 16 other starts, and found 21 paths, repeats included. The choices were of these sorts: over two bonded atoms; over two atoms that aren't bonded. One of the lowest paths was then tried in DFT. A lower path, or another reaction altogether, may exist. Any barrier between the gas and the path's start wasn't searched for in DFT. Beside those counts, a second search from 40 new starts, with another learned potential, offered DFT two further paths. The lowest product was also sought by a second search, from new starts. DFT also relaxed an adsorbed form that an earlier search had met on this surface, for this step or another. That gave the adsorbed complex.", "zero_point_terms": "They are harmonic, from the vibrations of 15 atoms at and around the reacting bonds, with all the others held."}, "known_errors": ["This sort of step hasn't been checked against measurements. Where 17 saddles from the same search were set against experiments, mostly for small molecules on silicon and metals, r²SCAN+rVV10's energy from the gas was off by 0.38 eV on average (70% of their mean size), and too low in 16.", "In a random 44 steps with a whole barrier, a harder search from another seed moved that by a mean 0.04 eV (3%), and lowered no highest saddle by over 0.05 eV, but in two it found only a barrier 0.3 or 0.5 eV (5 or 48%) higher. Of eight with a partial or stray path, it lowered one by 1.05 eV (75% of those barriers' mean). Of 11 with no barrier, it gave a saddle in one. ", "Energies are electronic ones, extrapolated to no smearing, with no zero-point, thermal or entropy terms and no spin–orbit coupling. They hold for this slab and coverage, and the slab's size wasn't varied for this case."], "doubts": ["This is one patch of 1.2 nm² of one glass, whose sites differ from each other and from other patches'."], "reacting_bonds": {"mechanism_searched": "The molecule's F goes to Ga. Its H goes to OH, which leaves as H₂O. The proton goes by way of H₂O, which takes it and gives up one of its own.", "site_and_mechanism": "over two atoms that aren't bonded", "bonds_to_form": ["Ga70–F106", "O108–H107", "O66–H109"], "bonds_to_break": ["F106–H107", "O108–H109"], "bonds_free_to_break_or_stay": ["O66–Ga81"]}, "outcome": "No barrier was found along this path. DFT followed it downhill to the reacted state. It starts 0.66 eV below the reactants apart, with the gas's nearest atom 2.8 Å from one of the surface's. That took a rough scan of the bonds' lengths out of a shallow minimum, which rose by no more than 0.01 eV. The gas can also stay whole, as the adsorbed complex, and the barrier from that is unknown. The step's largest rise is from the path's end to the products apart.", "values": [{"quantity": "barrier from the path's start to its end", "definition": "No saddle was found, in r²SCAN+rVV10. The other methods didn't test that.", "eV": {"r²SCAN+rVV10": 0.0}}, {"quantity": "largest rise", "definition": "Each method's own largest rise from one state to a later one, between the reactants and the products, among the states that it calculated. In r²SCAN+rVV10 it's from the path's end to the products apart.", "eV": {"r²SCAN+rVV10": 1.52, "HSE06-D3(BJ)": 1.21, "rev-vdW-DF2": 1.23, "RPBE": 0.19, "ωB97M-V": 1.34}, "agreement": "The slab's 4 methods with dispersion span 0.31 eV, or 20% of r²SCAN+rVV10's value.", "zero_point_term_to_add_eV": {"r²SCAN+rVV10": -0.22}}, {"quantity": "adsorption energy", "definition": "The energy of the adsorbed complex less that of the reactants apart. It's negative where the gas binds, before it reacts. Only places near the reacting sites were searched.", "eV": {"r²SCAN+rVV10": -1.83, "HSE06-D3(BJ)": -1.75, "rev-vdW-DF2": -1.75, "RPBE": -1.2, "ωB97M-V": -1.6}, "agreement": "The slab's 4 methods with dispersion agree on the sign, and span 0.23 eV, or 13% of r²SCAN+rVV10's value. RPBE, without dispersion, has the same sign as r²SCAN+rVV10.", "zero_point_term_to_add_eV": {"r²SCAN+rVV10": 0.15}}, {"quantity": "reaction energy", "definition": "The energy of the products apart less that of the reactants apart. It's negative where the step releases energy. The surface after was relaxed from this path's end, and may not be in its lowest form.", "eV": {"r²SCAN+rVV10": -0.34, "HSE06-D3(BJ)": -0.34, "rev-vdW-DF2": -0.36, "RPBE": -0.53, "ωB97M-V": -0.34}, "agreement": "The slab's 4 methods with dispersion agree on the sign, and span 0.02 eV, or 6% of r²SCAN+rVV10's value. RPBE, without dispersion, has the same sign as r²SCAN+rVV10.", "zero_point_term_to_add_eV": {"r²SCAN+rVV10": 0.0}}, {"quantity": "reaction energy to the lowest product found", "definition": "The same equation's energy, to the lowest product of a separate search over sites and conformers, which a learned potential proposed and DFT relaxed. No path to that product was calculated. This case's series take this value. Its route or site: over two bonded atoms. In it Ga83 is bonded to F106, O71, O67 and O78; F106 is bonded to Ga83. r²SCAN+rVV10 chose that product, and in RPBE the record's other one is lower.", "eV": {"r²SCAN+rVV10": -0.39, "HSE06-D3(BJ)": -0.36, "rev-vdW-DF2": -0.35, "RPBE": -0.43, "ωB97M-V": -0.38}, "agreement": "The slab's 4 methods with dispersion agree on the sign, and span 0.04 eV, or 10% of r²SCAN+rVV10's value. RPBE, without dispersion, has the same sign as r²SCAN+rVV10."}, {"quantity": "reaction energy before anything leaves", "definition": "The energy of the path's end less that of the reactants apart.", "eV": {"r²SCAN+rVV10": -1.86, "HSE06-D3(BJ)": -1.55, "rev-vdW-DF2": -1.59, "RPBE": -0.72, "ωB97M-V": -1.68}, "agreement": "The slab's 4 methods with dispersion agree on the sign, and span 0.31 eV, or 17% of r²SCAN+rVV10's value. RPBE, without dispersion, has the same sign as r²SCAN+rVV10.", "zero_point_term_to_add_eV": {"r²SCAN+rVV10": 0.22}}, {"quantity": "desorption energy of what leaves", "definition": "The energy of the products apart less that of the path's end. It includes the surface's relaxation afterwards, and no barrier to it was searched for.", "eV": {"r²SCAN+rVV10": 1.52, "HSE06-D3(BJ)": 1.21, "rev-vdW-DF2": 1.23, "RPBE": 0.19, "ωB97M-V": 1.34}, "agreement": "The slab's 4 methods with dispersion agree on the sign, and span 0.31 eV, or 20% of r²SCAN+rVV10's value. RPBE, without dispersion, has the same sign as r²SCAN+rVV10.", "zero_point_term_to_add_eV": {"r²SCAN+rVV10": -0.22}}], "states": {"about": "All of these are r²SCAN+rVV10's, unless a key names another method. An atom's number is its place in the cell, and a bonded neighbour is any atom within about 1.3 times the sum of the covalent radii, which at a saddle can be a mere contact. Energies count from the surface before the step, with any arriving gas far away. Stiff vibrations are the harmonic ones above 1300 cm⁻¹, of the atoms around the reacting bonds alone. A slab's gap and edges are those of the whole thin slab at its k-points, surface states and underside included, so they aren't the material's own. Where a molecule has no bound empty level, its LUMO is a state of its box. The dipole is the whole cell's, and is positive where its positive end is on top.", "in_order": [{"state": "the surface before the step", "is": "a minimum", "lengths_Å": {"O66–Ga81": 1.78}, "stiff_vibrations_per_cm": [3727], "bonded_neighbours_Å": {"O66": "H102 0.97, Ga81 1.78", "Ga70": "O79 1.81, O77 1.85, O56 1.88, O74 1.88", "Ga81": "O66 1.78, O79 1.85, O67 1.86, O69 1.90"}, "bader_charges_e": {"O66": -1.24, "Ga70": 1.94, "Ga81": 1.92}, "gap_eV": {"r²SCAN+rVV10": 1.91, "HSE06-D3(BJ)": 3.06}, "band_edges_from_the_vacuum_eV": {"r²SCAN+rVV10": {"highest_filled": -5.87, "lowest_empty": -3.96}, "HSE06-D3(BJ)": {"highest_filled": -6.7, "lowest_empty": -3.64}}, "dipole_e_Å": -0.32}, {"state": "the first arriving gas", "is": "a molecule of HF", "lengths_Å": {"F106–H107": 0.92}, "stiff_vibrations_per_cm": [4095], "bonded_neighbours_Å": {"F106": "H107 0.92", "H107": "F106 0.92"}, "bader_charges_e": {"F106": -0.72, "H107": 0.72}, "homo_lumo_gap_eV": {"r²SCAN+rVV10": 9.73, "HSE06-D3(BJ)": 10.74}}, {"state": "the second arriving gas", "is": "a molecule of H₂O", "lengths_Å": {"O108–H109": 0.96}, "stiff_vibrations_per_cm": [1643, 3811, 3912], "bonded_neighbours_Å": {"O108": "H109 0.96, H110 0.96", "H109": "O108 0.96"}, "bader_charges_e": {"O108": -1.14, "H109": 0.57}, "homo_lumo_gap_eV": {"r²SCAN+rVV10": 7.22, "HSE06-D3(BJ)": 7.97}}, {"state": "the adsorbed complex", "is": "a minimum off the path, the lowest that was found with the gas whole, which may lie at another site", "energy_eV": -1.83, "lengths_Å": {"O108–H107": 1.25, "F106–H107": 1.1, "O108–H109": 0.99, "F106–H105": 1.63, "H110–O66": 1.63}, "stiff_vibrations_per_cm": [1438, 1499, 1754, 3139, 3220, 3852], "bonded_neighbours_Å": {"O66": "H102 0.96, Ga81 1.81", "H105": "O76 0.99", "F106": "H107 1.10", "H107": "F106 1.10, O108 1.25", "O108": "H109 0.99, H110 1.00, H107 1.25", "H109": "O108 0.99", "H110": "O108 1.00"}, "bader_charges_e": {"O66": -1.24, "H105": 0.65, "F106": -0.8, "H107": 0.71, "O108": -1.27, "H109": 0.65, "H110": 0.66, "sum over the atoms from the gas": -0.06}, "gap_eV": {"r²SCAN+rVV10": 1.84, "HSE06-D3(BJ)": 2.98}, "dipole_e_Å": -0.38}, {"state": "the path's start", "is": "no minimum, but the point from which DFT's free relaxation began, as the potential's search placed it", "energy_eV": -0.66, "lengths_Å": {"Ga70–F106": 4.28, "O108–H107": 1.71, "O66–H109": 3.15, "F106–H107": 0.95, "O108–H109": 0.96, "O66–Ga81": 1.79}}, {"state": "the path's end", "is": "a minimum", "energy_eV": -1.86, "lengths_Å": {"Ga70–F106": 2.13, "O108–H107": 0.98, "O66–H109": 0.98, "F106–H107": 1.71, "O108–H109": 1.78, "O66–Ga81": 1.97}, "stiff_vibrations_per_cm": [1647, 1664, 2724, 3349, 3445, 3849], "bonded_neighbours_Å": {"O66": "H109 0.98, H102 1.02, Ga81 1.97", "Ga70": "O77 1.88, O79 1.88, O74 1.89, O56 1.94, F106 2.13", "Ga81": "O69 1.87, O67 1.88, O79 1.89, O66 1.97, F106 2.03", "F106": "Ga81 2.03, Ga70 2.13", "H107": "O108 0.98", "O108": "H110 0.96, H107 0.98", "H109": "O66 0.98"}, "bader_charges_e": {"O66": -1.28, "Ga70": 1.98, "Ga81": 1.99, "F106": -0.8, "H107": 0.65, "O108": -1.2, "H109": 0.65}, "gap_eV": {"r²SCAN+rVV10": 1.94, "HSE06-D3(BJ)": 3.08}, "dipole_e_Å": 0.24, "other_bonds_since_the_reactants": "Ga81–F106 formed"}, {"state": "the surface after the step", "is": "a minimum", "lengths_Å": {"Ga70–F106": 3.71}, "bonded_neighbours_Å": {"Ga70": "O79 1.83, O77 1.85, O74 1.88, O56 1.88", "Ga81": "F106 1.75, O67 1.83, O79 1.86, O69 1.88", "F106": "Ga81 1.75"}, "bader_charges_e": {"Ga70": 1.94, "Ga81": 1.98, "F106": -0.75}, "gap_eV": {"r²SCAN+rVV10": 1.85, "HSE06-D3(BJ)": 3.0}, "band_edges_from_the_vacuum_eV": {"r²SCAN+rVV10": {"highest_filled": -6.04, "lowest_empty": -4.18}, "HSE06-D3(BJ)": {"highest_filled": -6.86, "lowest_empty": -3.86}}, "dipole_e_Å": -0.47, "other_bonds_since_the_reactants": "Ga81–F106 formed"}, {"state": "the first leaving gas", "is": "a molecule of H₂O", "lengths_Å": {"O66–H109": 0.96}, "stiff_vibrations_per_cm": [1641, 3812, 3912], "bonded_neighbours_Å": {"O66": "H109 0.96, H102 0.96", "H109": "O66 0.96"}, "bader_charges_e": {"O66": -1.14, "H109": 0.57}, "homo_lumo_gap_eV": {"r²SCAN+rVV10": 7.22, "HSE06-D3(BJ)": 7.97}}, {"state": "the second leaving gas", "is": "a molecule of H₂O", "lengths_Å": {"O108–H107": 0.96}, "stiff_vibrations_per_cm": [1642, 3811, 3913], "bonded_neighbours_Å": {"H107": "O108 0.96", "O108": "H110 0.96, H107 0.96"}, "bader_charges_e": {"H107": 0.57, "O108": -1.14}, "homo_lumo_gap_eV": {"r²SCAN+rVV10": 7.22, "HSE06-D3(BJ)": 7.97}}]}, "structures": {"about": "Positions in Å of the reacting groups and the atoms that hold them, with the vacuum along +z. The minima and saddles are r²SCAN+rVV10's. The slab is periodic in its plane, so two bonded atoms may be printed a cell apart.", "the path's start": "O56 8.90 3.32 13.22; O66 7.15 6.29 17.82; O67 8.35 7.89 15.53; O69 10.32 6.68 16.98; Ga70 8.39 3.36 15.03; O74 9.72 2.10 15.44; O77 6.58 2.93 15.02; O79 9.07 4.92 15.65; Ga81 8.48 6.39 16.63; H102 6.64 7.12 17.76; F106 8.49 3.91 19.27; H107 7.71 4.25 19.68; O108 6.39 4.64 20.70; H109 6.25 5.58 20.76; H110 6.48 4.33 21.61", "the path's end": "O56 8.85 3.21 13.22; O66 7.10 6.74 17.67; O67 8.33 7.87 15.43; O69 10.23 6.60 16.93; Ga70 8.41 3.45 15.10; O74 9.77 2.20 15.52; O77 6.60 2.97 15.01; O79 9.23 5.15 15.01; Ga81 8.48 6.24 16.36; H102 6.68 7.66 17.53; F106 7.93 4.38 16.96; H107 6.33 4.18 17.50; O108 5.51 4.54 17.91; H109 6.41 6.06 17.84; H110 5.49 4.17 18.80"}, "run_times": ["search for the step's paths with the learned potential PET-MAD and D3(BJ) (110 atoms): 4,651 s on 16 vCPUs (AMD EPYC).", "starts for a second search with the learned potential PET-MAD and D3(BJ) (110 atoms): 441 s on 8 vCPUs (AMD EPYC).", "searches for saddles and their ends with a learned potential, and not DFT (110 atoms): 77 s on one shared H100.", "single points on a second search's paths with the learned potential PET-MAD and D3(BJ) (110 atoms): 200 s on 4 vCPUs (AMD EPYC).", "r²SCAN+rVV10 relaxation, with the learned potential PET-MAD choosing the steps, 16 runs (104 to 110 atoms): 38 to 148 s each on 16 vCPUs (AMD EPYC, AMD EPYC 9755, Intel Xeon).", "r²SCAN+rVV10 single point, with a search for lower electronic states, 18 runs (104 to 110 atoms): 48 to 153 s each on 16 vCPUs (AMD EPYC, AMD EPYC 9755, Intel Xeon, Intel Xeon 6975P-C).", "r²SCAN+rVV10 relaxation of a molecule in the DFT code, with the learned potential PET-MAD choosing the steps, 4 runs (2 to 3 atoms): 11 to 30 s each on 8 vCPUs (AMD EPYC).", "r²SCAN+rVV10 single point of a molecule in the DFT code, with a search for lower electronic states, 4 runs (2 to 3 atoms): 12 to 31 s each on 8 vCPUs (AMD EPYC).", "r²SCAN+rVV10 search for saddles and their ends in the DFT code, with the learned potential PET-MAD choosing the steps (110 atoms): 327 s on 16 vCPUs (AMD EPYC).", "search for the lowest product with the learned potential PET-MAD and D3(BJ), 2 runs (107 to 110 atoms): 410 to 490 s each on 16 vCPUs (AMD EPYC).", "first guesses at the step's saddles with the learned potential PET-MAD and D3(BJ) (107 atoms): 224 s on 16 vCPUs (Intel Xeon).", "relaxations with a learned potential, and not DFT (104 atoms): 30 s on one shared H100.", "checks of the proposed structures with the learned potential PET-MAD and D3(BJ) (107 atoms): 35 s on 8 vCPUs (Intel Xeon).", "relaxations with the learned potential PET-MAD and D3(BJ) (104 atoms): 105 s on 8 vCPUs (AMD EPYC).", "rev-vdW-DF2 single point, with a search for lower electronic states, 2 runs (104 to 105 atoms): 33 to 80 s each on 16 vCPUs (AMD EPYC).", "RPBE single point, with a search for lower electronic states, 2 runs (104 to 105 atoms): 26 to 40 s each on 16 vCPUs (AMD EPYC).", "HSE06-D3(BJ) single point, with a search for lower electronic states, 2 runs (104 to 105 atoms): 13 to 20 s each on one H200.", "ωB97M-V single point, with a search for lower electronic states, 2 runs (104 to 105 atoms): 22 to 23 s each on one H200.", "rev-vdW-DF2 single point of a molecule in the DFT code, with a search for lower electronic states, 4 runs (2 to 3 atoms): 9 to 27 s each on 8 vCPUs (AMD EPYC, Intel Xeon).", "RPBE single point of a molecule in the DFT code, with a search for lower electronic states, 4 runs (2 to 3 atoms): 6 to 13 s each on 8 vCPUs (AMD EPYC).", "HSE06-D3(BJ) single point of a molecule in the DFT code, with a search for lower electronic states, 4 runs (2 to 3 atoms): 12 to 22 s each on 8 vCPUs (AMD EPYC, Intel Xeon).", "ωB97M-V single point of a molecule in the DFT code, with a search for lower electronic states, 4 runs (2 to 3 atoms): 30 to 72 s each on 8 vCPUs (AMD EPYC, Intel Xeon).", "rev-vdW-DF2 single points on 3 structures in the DFT code, with a search for lower electronic states (110 atoms): 232 s on 16 vCPUs (AMD EPYC 9755).", "RPBE single points on 3 structures in the DFT code, with a search for lower electronic states (110 atoms): 204 s on 16 vCPUs (AMD EPYC 9755).", "HSE06-D3(BJ) single points on 3 structures in the DFT code, with a search for lower electronic states (110 atoms): 47 s on one H100.", "ωB97M-V single points on 3 structures in the DFT code, with a search for lower electronic states (110 atoms): 86 s on one H100.", "r²SCAN+rVV10 force constants by finite differences in the DFT code, 4 runs (104 to 110 atoms): 564 to 1,472 s each on 16 vCPUs (AMD EPYC, Intel Xeon Platinum 8488C).", "r²SCAN+rVV10 force constants by finite differences in the DFT code, 4 runs (2 to 3 atoms): 25 to 70 s each on 8 vCPUs (AMD EPYC)."]}